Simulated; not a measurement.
{"formula": "Ac2FePuO8", "space_group": "P-1", "property": "effective masses", "method": {"name": "r²SCAN+U without spin–orbit coupling or phonons, as the bare bands' conductivity masses, averaged over each edge's carriers at 300 K", "program": "The DFT code and BoltzTraP2 26.3.1"}, "notes": ["A carrier's mass is the harmonic mean over directions.", "The distance to the next band is the least at one k-point, among the states within 0.1 eV of the edge.", "A density-of-states mass is that of one band with both spins which would hold as many carriers.", "The moments are held in their order, which a real crystal may have lost at 300 K. Another order, even of nearly the same energy, can halve or double a heavy mass.", "These masses can depend strongly on the U, and with the same U two codes differed by a quarter in one of our tests. Real carriers in such a crystal may hop as small polarons, which are left out.", "In reality an actinide's 5f bands are much changed by spin–orbit coupling and by correlation, which are left out, so the figures for any edge that is made of them are only a rough guide.", "Coordinates of k are in the reciprocal axes of the conventional cell.", "The remaining notes are on the crystal's structure and ground state.", "A partly filled 5f shell has several states in r²SCAN, and a calculation can end in one that is up to 0.1 eV per atom above the lowest, with another gap and another ranking of the magnetic orders.", "r²SCAN puts the filled 5f levels of plutonium too high and the empty ones too low, so the real gap may be much wider than r²SCAN's, as it was by 1.5 to 2 eV in our tests of three dioxides.", "With spin–orbit coupling a gap in r²SCAN+U is usually too narrow, so it needn't be nearer the real one than the gap without.", "r²SCAN+U can choose the wrong magnetic order, or give one to a crystal that really has none."], "caution": "Some of these results are doubtful; see the notes after them.", "structure": {"cell": {"a": 4.62, "b": 5.329, "c": 7.727, "alpha": 78.58, "beta": 83.61, "gamma": 79.76}, "sites": [["Fe", "1a", 0, 0, 0], ["Ac", "2i", 0.4432, 0.4185, 0.7724], ["Pu", "1b", 0, 0, 0.5], ["O", "2i", 0.0107, 0.16, 0.7588], ["O", "2i", 0.1118, 0.286, 0.3442], ["O", "2i", 0.3125, 0.7553, 0.9549], ["O", "2i", 0.3843, 0.7881, 0.4976]], "relaxed_in": "r²SCAN+U (U = 2.5 eV on Fe)", "starting_structure": "a calculated one from the Alexandria database"}, "values": {"electron_mass_mₑ": 2.9, "electron_masses_by_direction_mₑ": {"at 10° from the normal to the ab plane": 1.6, "at 14° from [1−10]": 4.7, "at 19° from [110]": 5.2}, "electron_density_of_states_mass_mₑ": 1.8, "effective_density_of_conduction_states_at_300_K_per_cm3": 6.1e+19, "conduction_bottom_at": "zone-boundary point k = (0.5, 0.5, 0.5)", "distance_to_the_next_conduction_band_of_its_spin_eV": 0.26, "distance_to_the_conduction_bottom_of_the_other_spin_eV": 0.25, "hole_mass_mₑ": 6.6, "hole_masses_by_direction_mₑ": {"at 6° from [01−1]": 4.4, "at 17° from [110]": 7.3, "at 23° from [1−1−1]": 11}, "hole_density_of_states_mass_mₑ": 5.2, "effective_density_of_valence_states_at_300_K_per_cm3": 3e+20, "valence_top_at": "near k = (0.13, 0.37, 0.25)", "distance_to_the_next_valence_band_of_its_spin_eV": 0.08, "distance_to_the_valence_top_of_the_other_spin_eV": 0.13}, "ground_state": {"method": "r²SCAN+U", "program": "dft", "energy_above_hull_meV_per_atom": 132, "magnetic_order": "ferromagnetic", "kind_of_order_is_decided_in_this_method": false}, "notes_on_the_results": {"notes": ["The gap of these bands, 1.23 eV, is well under HSE06's, 2.11, so their edges may be other states than the real ones, or have other shapes.", "The remaining notes are on the crystal's structure and ground state.", "The ground state's moments on plutonium are the spins alone, without the orbital moments that spin–orbit coupling brings. The real moments on plutonium, and their order, may be quite different, or they may vanish.", "The magnetic order is undecided, since the lowest states are too close to rank with confidence.", "The gap depends on the order: in r²SCAN+U and on the same k-points, another state, with opposed spins and no net moment, has a gap that is 0.10 eV wider."], "on_the_method": {"known_error": "We have no test on magnets or on bands as narrow as its holes', whose masses depend strongly on the functional and the U, and whose real carriers often hop as small polarons."}}, "run_times": {"this_property": ["r²SCAN+U single point with band energies, 6 runs (12 atoms, 256 k-points, spin-polarised): from 46 s (bands at 297 k-points) to 3.1 min (bands at 320 k-points) on 16 vCPUs, summing to 9.7 min.", "BoltzTraP2, band interpolation and Boltzmann transport (12 atoms, 11 bands, 511 irreducible k-points): 17 s on 4 vCPUs (AMD EPYC).", "Together these used 2.6 vCPU-hours."]}}